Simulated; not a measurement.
{"formula": "BaVS3", "space_group": "Cc", "property": "surface energy and band edges", "of": {"face": "(0 0 1)", "terminations": ["Ba, with S at 0.08 Å beneath it as cut", "S, with V at 1.45 Å beneath it as cut"]}, "method": {"name": "r²SCAN on a slab", "program": "dft"}, "notes": ["The cut breaks 12.3 Ba–S (3.26 to 3.52 Å) and 4.9 V–S (2.33 to 2.37 Å) bonds per nm², for the two new faces together.", "The slab's two sides differ, so its energy and stress are their means, and any pair of numbers is in the order of the terminations.", "The slab is bare and stoichiometric. A learned potential (PET-OMat) chose its cut.", "The remaining notes are on the crystal's structure and ground state.", "r²SCAN can choose the wrong magnetic order, or give one to a crystal that really has none."], "caution": "Some of these results are doubtful; see the notes after them.", "values": {"mean_surface_energy_J_per_m2": null, "ionisation_energy_eV": null, "electron_affinity_eV": null}, "structure": {"cell": {"a": 6.882, "b": 11.819, "c": 5.922, "beta": 99.84}, "sites": [["Ba", "4a", 0, 0.1703, 0], ["V", "4a", 0.0161, 0.457, 0.6855], ["S", "4a", 0.017, 0.2975, 0.5146], ["S", "4a", 0.2461, 0.4381, 0.0302], ["S", "4a", 0.2834, 0.0593, 0.4337]], "relaxed_in": "r²SCAN", "starting_structure": "a calculated one from the Materials Project", "slab": {"atoms": 60, "thickness_A": 17.5, "surface_cell": {"a": 6.84, "b": 11.9, "gamma": 89.6}}}, "ground_state": {"method": "r²SCAN", "program": "dft", "energy_above_hull_meV_per_atom": 6, "magnetic_order": "ferromagnetic"}, "notes_on_the_results": {"notes": ["As cut, the slab has an electric field inside, from a polar cut or from charge that passes between its sides, and it wasn't relaxed. Another termination of this face needn't have one. Such a field tilts a slab's levels, and makes its energy depend on its thickness. So its figures are unreliable, and none is given as a value.", "The remaining notes are on the crystal's structure and ground state.", "The crystal's relaxation began in space group C222_1 with 10 atoms in the primitive cell, and didn't keep that symmetry.", "Without a U, the gap in r²SCAN of a compound with moments on an open d shell can be several times too narrow."], "on_the_method": {"known_error": "None applies, since it gives no value."}}, "run_times": {"this_property": ["The learned potential PET-OMat, first guess at the structure, which DFT may not use (20 atoms): 7 s on 4 vCPUs (AMD EPYC).", "The learned potential PET-OMat, screening and relaxations of candidate slabs, 5 runs (at most 96 atoms): from 53 s (1 face) to 3.6 min (13 faces) on 16 vCPUs (AMD EPYC), summing to 8.8 min.", "r²SCAN single point, 17 runs (spin-polarised): from 26 s (40 atoms, 4 k-points, cell with vacuum) to 9.4 min (60 atoms, 48 k-points, cell with vacuum) on 16 vCPUs, summing to 52 min.", "r²SCAN single point (100 atoms, 30 k-points, spin-polarised, cell with vacuum): 9.4 min on 32 vCPUs (Intel Xeon).", "r²SCAN relaxation in a fixed cell, 2 runs (9 k-points, spin-polarised, cell with vacuum): 78 s (40 atoms, 5 steps) and 98 s (60 atoms, 4 steps) on 16 vCPUs (Intel Xeon).", "r²SCAN single point with band energies, 2 runs (spin-polarised): 16 s (10 atoms, 100 k-points, bands at 1 k-point) and 4.5 min (60 atoms, 12 k-points, bands at 17 k-points, cell with vacuum) on 16 vCPUs (Intel Xeon).", "r²SCAN single point with band energies (10 atoms, 36 k-points, bands at 1 k-point, spin-polarised): 21 s on 4 vCPUs (Intel Xeon).", "HSE06 single point with band energies (10 atoms, 36 k-points, bands at 4 k-points, spin-polarised): 51 s on 16 vCPUs (Intel Xeon).", "HSE06 single point (40 atoms, 4 k-points, spin-polarised, cell with vacuum): 2.9 min on 16 vCPUs (Intel Xeon).", "Together these used 24 vCPU-hours.", "These runs were for 5 cuts of its faces together."]}}